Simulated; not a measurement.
{"subject": "A step of wet etching: the Si–H bond of Si(SiH₃)₃–H, attacked in water by water, helped by H₃PO₄, with 3 further water molecules", "context": "The cluster is a free molecule that stands for one site of silicon, with no lattice to hold it. The etchant is met in hot phosphoric acid. Clusters and etchants are crossed systematically, so this needn't be a workable etch, and one step's rate isn't a film's etch rate.", "cluster_smiles": "[SiH3][Si:1]([SiH3])([SiH3])[H:2]", "etchant_smiles": "[OH2:3].OP(O)(O)=O", "numbered_atoms": "1 is the centre, 2 leaves it, and 3 or an atom like it attacks. Protons on N, O, S and halogens are free to move, so the names are of the starting forms.", "total_charge": 0, "method": {"search": "A learned potential (OrbMol-v2), with a correction for the solvent that we fitted to DFT, searched at random for the complexes, intermediates and saddles, with protons passing directly or by way of the other molecules. It kept only paths on which the named etchant breaks the named bond, though a water may bind the centre too, and which leave the cluster's other bonds whole. So an attack by another of the molecules, on another bond or on a capping group may be faster. Most of that search ran on a quicker network that we taught to copy the potential, which then refined the lowest. All structures are closed shells, so no path by way of radicals, or of the solid's own electrons and holes, was searched.", "structures_and_vibrations": "B3LYP-D4 in PySCF, in a C-PCM continuum of water with SMD's radii (but at least 2 Å for metals), then converged the lowest candidates, followed each saddle downhill to both its ends by relaxations in short steps, and gave the vibrations, by differences of its forces. Its basis is def2-SVP on H to F, and def2-TZVP on heavier atoms without the main groups' f functions, with diffuse functions on N, chalcogens and halogens. Every structure, vibration and energy here is from DFT or beyond. ", "energies": "Final energies are single points by PySCF, in the def2-TZVPD basis with density fitting, in SMD's continuum of water at 25 °C, with SMD18's radii for Br and I and at least 2 Å for each metal. Elements past Kr have def2's scalar-relativistic core potentials, and there is no other relativity, no spin–orbit coupling and no counterpoise correction. The second continuum is C-PCM, with 1.2 times the van der Waals radii (1.32 Å for H, and at least 2.4 Å for metals) and no surface tensions. The values in a vacuum are on the same structures. There most ions with two or more negative charges don't bind their last electrons, which only the basis holds in. CCSD(T) is a composite estimate of its basis limit in a vacuum, with ωB97M-V's solvation energy added: Hartree–Fock in quadruple zeta, MP2's correlation extrapolated from triple and quadruple zeta (both by PySCF), and Psi4's DLPNO-CCSD(T) less its local MP2 in triple zeta, with its normal cut-offs, but for a tight one on pairs and looser ones on triples. The bases are jun-cc-pV(n+d)Z for H, B to F and Al to Cl, cc-pwCVnZ for the d block, and aug-cc-pwCVnZ less its highest diffuse shell for the heavier p block, with core potentials from Cu on. The d block's outer cores and the heavier p block's d shells are correlated, and other cores are frozen. On 14 small reactions of ours, the local approximation was 0.014 eV (0.6% of their mean size) from canonical CCSD(T) on average, and at most 0.04 eV (3%), and bound every complex a little too weakly.", "charges_and_bond_orders": "Charges, Wiberg's bond orders (both in intrinsic atomic orbitals) and frontier levels are ωB97M-V's in SMD. Atoms are numbered by their lines in that point's own structure, and angles are in degrees.", "free_energies": "A free energy adds to each method's energy the zero-point and thermal terms of a rigid rotor and harmonic oscillator, with Grimme's free-rotor entropy for soft modes, at 1 mol/L. Each state is the lowest arrangement that was found for it, with no symmetry number or entropy of conformers, so values are for one bond. Changes of conformer and of hydrogen bonds, the moves of protons away from an intermediate's centre or within the reactants' and products' complexes, and a metal's uptake of water are all taken to be fast.", "barriers_and_rates": "The barrier is the largest rise in free energy along the path, from the separate reactants, their complex, or any intermediate that is reached before that rise's top. B3LYP-D4, with estimated thermal terms, judges which minima off the path are so reached. But where such a minimum seemed deep enough to raise the barrier, and its way in lay within about 30 kJ/mol of that top, ωB97M-V at 25 °C settles it for all methods. Every method's barrier is along the path that is lowest by ωB97M-V, which needn't be its own lowest. Rates are Eyring's, with no tunnelling or recrossing. The continuum is that of pure water at 25 °C at every temperature, which is a rough stand-in for a hot or concentrated bath, and its own entropy is counted in the energy. Bringing molecules together costs a gas's entropy here, so a barrier from the separate reactants probably grows too fast with temperature, by roughly 15 kJ/mol in 100 K, and these rates give no reliable activation energy."}, "known_errors": "These calculations missed their check against measurements, in every method. On 31 measured rates of molecules in water, ωB97M-V's barriers are 13 kJ/mol (17%) off on average, which is over a hundredfold in rate. It orders 49 of 53 clearly different pairs of molecules' rates rightly, but its differences are about as far off as the measured ones are large. Against 19 etch rates of Si, Ge and their compounds, each taken as one site's barrier, it's 27 kJ/mol (30%) off, and orders only 16 of 21 clear pairs rightly, so it doesn't predict selectivities. Its 22 activation energies are 30 kJ/mol (51%) too low on average. No molecule tested an oxidation, fluoride's attack on Si, or any bond of Si or Ge but Si–O, and nothing tested HfO₂, ZrO₂, a low-k film or any III–V compound but AlN. For Si–Si and Si–H bonds, ωB97M-V's barriers are 4 kJ/mol (5%) off on average against five etch rates of silicon, in baths with no oxidant. Water's own path also runs in such a bath, so a barrier above water's doesn't mean that this etchant slows the step. In our own tests, three new searches in place of the one, with an earlier and less thorough way of following them up, moved 102 barriers by 4 kJ/mol (6%) on average, 13 of them by over 10, and by at most 26. Converging and vibrating the structures again in a triple-zeta basis on every atom moved 21 smaller cases' barriers by 1.2 kJ/mol (1.4%) on average, and by at most 4. The forces leave out the grid's response. Adding it, on a finer grid, moved 34 structures' free energies by 0.3 kJ/mol on average (0.4% of a typical barrier), and by at most 3.", "separate_reactants": {"about": "The zero of every level is the cluster alone at 1 mol/L, and the etchant together with its waters at 1 mol/L, each in the continuum.", "cluster": {"centre": "Si2", "centre's_charge": -0.0, "centre's_neighbours": [{"atoms": "Si2–H8", "group": "H, which leaves", "length_ang": 1.491, "bond_order": 0.96, "charge": -0.09}, {"atoms": "Si2–Si1", "group": "SiH₃", "length_ang": 2.346, "bond_order": 1.0, "charge": 0.41, "angle_from_the_leaving_atom": 109}, {"atoms": "Si2–Si3", "group": "SiH₃", "length_ang": 2.346, "bond_order": 1.0, "charge": 0.41, "angle_from_the_leaving_atom": 109}, {"atoms": "Si2–Si4", "group": "SiH₃", "length_ang": 2.346, "bond_order": 1.0, "charge": 0.41, "angle_from_the_leaving_atom": 109}], "highest_filled_eV": -9.767, "lowest_empty_eV": 1.078}, "etchant_with_its_waters": {"molecules": "H₃PO₄ + 4 H₂O", "highest_filled_eV": -11.133}}, "mechanism": "direct: no adduct of the new group was found to lie on the path", "lowest_path_found": [{"point": "the reactants' complex", "molecules": "H₃PO₄ + Si₄H₁₀ + 4 H₂O", "free_energy_at_25_C_kJ_per_mol": {"ωB97M-V": 26.7, "PBE0-D3(BJ)": 26.1, "r²SCAN-D4": 27.4, "LC-ωPBE-D3(BJ)": 23.8, "ωB97M-V in C-PCM": 35.0}, "energy_without_thermal_terms_by_ωB97M-V_kJ_per_mol": -26.4, "centre": "Si2", "centre's_charge": -0.0, "centre's_neighbours": [{"atoms": "Si2–H5", "group": "H, which leaves", "length_ang": 1.485, "bond_order": 0.96, "charge": -0.09}, {"atoms": "Si2–Si1", "group": "SiH₃", "length_ang": 2.347, "bond_order": 1.0, "charge": 0.4, "angle_from_the_leaving_atom": 110}, {"atoms": "Si2–Si3", "group": "SiH₃", "length_ang": 2.347, "bond_order": 1.0, "charge": 0.41, "angle_from_the_leaving_atom": 109}, {"atoms": "Si2–Si4", "group": "SiH₃", "length_ang": 2.346, "bond_order": 1.0, "charge": 0.41, "angle_from_the_leaving_atom": 110}]}, {"point": "saddle 1", "what": "Between the two ends of its descents, Si2–O14 forms, Si2–H5 breaks, H24 moves from O6 to H5, H30 moves from O13 to O6, H31 moves from O7 to O13 and H33 moves from O14 to O11.", "unstable_mode_per_cm": "1038i", "that_mode_mostly_changes": ["O6–H24", "H5–H24"], "free_energy_at_25_C_kJ_per_mol": {"ωB97M-V": 148.3, "PBE0-D3(BJ)": 140.5, "r²SCAN-D4": 133.2, "LC-ωPBE-D3(BJ)": 144.3, "ωB97M-V in C-PCM": 157.5}, "energy_without_thermal_terms_by_ωB97M-V_kJ_per_mol": 93.8, "centre": "Si2", "centre's_charge": 0.24, "centre's_neighbours": [{"atoms": "Si2–H5", "group": "H, which leaves", "length_ang": 1.817, "bond_order": 0.38, "charge": -0.24}, {"atoms": "Si2–Si1", "group": "SiH₃", "length_ang": 2.344, "bond_order": 0.98, "charge": 0.42, "angle_from_the_leaving_atom": 83}, {"atoms": "Si2–Si3", "group": "SiH₃", "length_ang": 2.342, "bond_order": 0.97, "charge": 0.44, "angle_from_the_leaving_atom": 86}, {"atoms": "Si2–Si4", "group": "SiH₃", "length_ang": 2.346, "bond_order": 0.98, "charge": 0.41, "angle_from_the_leaving_atom": 86}, {"atoms": "Si2–O14", "group": "OH₂", "length_ang": 1.995, "bond_order": 0.35, "charge": -0.72, "hydrogen_bonds_accepted": 0, "angle_from_the_leaving_atom": 178}], "other_changing_bonds": [{"atoms": "H5–H24", "length_ang": 1.03, "bond_order": 0.38}, {"atoms": "O6–H24", "length_ang": 1.22, "bond_order": 0.43}, {"atoms": "O6–H30", "length_ang": 1.025, "bond_order": 0.66}, {"atoms": "O11–H33", "length_ang": 1.486, "bond_order": 0.21}, {"atoms": "O13–H30", "length_ang": 1.566, "bond_order": 0.17}, {"atoms": "O14–H33", "length_ang": 1.04, "bond_order": 0.62}]}, {"point": "the products' complex", "molecules": "Si₄H₁₀O + H₃PO₄ + H₂ + 3 H₂O", "free_energy_at_25_C_kJ_per_mol": {"ωB97M-V": -11.3, "PBE0-D3(BJ)": -6.4, "r²SCAN-D4": -13.3, "LC-ωPBE-D3(BJ)": -10.9, "ωB97M-V in C-PCM": -10.0}, "energy_without_thermal_terms_by_ωB97M-V_kJ_per_mol": -40.3, "centre": "Si2", "centre's_charge": 0.48, "centre's_neighbours": [{"atoms": "Si2–H5", "group": "H₂, which leaves", "length_ang": 6.941, "bond_order": 0, "charge": 0.0}, {"atoms": "Si2–Si1", "group": "SiH₃", "length_ang": 2.346, "bond_order": 0.98, "charge": 0.4}, {"atoms": "Si2–Si3", "group": "SiH₃", "length_ang": 2.354, "bond_order": 0.96, "charge": 0.37}, {"atoms": "Si2–Si4", "group": "SiH₃", "length_ang": 2.359, "bond_order": 0.96, "charge": 0.36}, {"atoms": "Si2–O6", "group": "OH", "length_ang": 1.688, "bond_order": 0.72, "charge": -0.86, "hydrogen_bonds_accepted": 1}], "imaginary_modes_counted_as_real_per_cm": ["31i"]}], "barrier": {"at_25_C_kJ_per_mol": {"ωB97M-V": 148.3, "PBE0-D3(BJ)": 140.5, "r²SCAN-D4": 133.2, "LC-ωPBE-D3(BJ)": 144.3, "ωB97M-V in C-PCM": 157.5}, "range_over_the_methods_kJ_per_mol": 24.3, "that_range_as_percent_of_ωB97M-V's_barrier": 16, "by_ωB97M-V_it_runs": "from the separate reactants to saddle 1", "its_parts_by_ωB97M-V_kJ_per_mol": {"energy_in_a_vacuum": 86.6, "the_continuum": 7.2, "zero_point_energy": -4.0, "thermal_enthalpy": -2.0, "minus_T_times_entropy": 60.5}, "the_same_rise_by_the_structures'_B3LYP-D4_kJ_per_mol": 149.4}, "rates": [{"celsius": 25, "barrier_by_ωB97M-V_kJ_per_mol": 148.3, "log10_of_the_rate_per_second_with_1_mol_per_L_of_etchant": {"ωB97M-V": -13.2, "PBE0-D3(BJ)": -11.8, "r²SCAN-D4": -10.5, "LC-ωPBE-D3(BJ)": -12.5, "ωB97M-V in C-PCM": -14.8}, "log10_of_the_dilute_rate_constant_from_the_separate_reactants_by_ωB97M-V_L_per_mol_s": -13.2}, {"celsius": 80, "barrier_by_ωB97M-V_kJ_per_mol": 159.7, "log10_of_the_rate_per_second_with_1_mol_per_L_of_etchant": {"ωB97M-V": -10.8, "PBE0-D3(BJ)": -9.6, "r²SCAN-D4": -8.5, "LC-ωPBE-D3(BJ)": -10.2, "ωB97M-V in C-PCM": -12.1}}, {"celsius": 160, "barrier_by_ωB97M-V_kJ_per_mol": 176.2, "log10_of_the_rate_per_second_with_1_mol_per_L_of_etchant": {"ωB97M-V": -8.3, "PBE0-D3(BJ)": -7.4, "r²SCAN-D4": -6.5, "LC-ωPBE-D3(BJ)": -7.8, "ωB97M-V in C-PCM": -9.4}}], "net_reaction": {"about": "That bond's reaction with the neutral reagent, between separate molecules in the continuum with no explicit water, each at 1 mol/L but for water, which is pure. Against eight measured equilibria, ωB97M-V's net reactions are 28 kJ/mol (109%) too favourable for the four in which HF replaces a borate's OH, and 6 (47%) off on average for the rest.", "smiles": "O + [SiH3][SiH]([SiH3])[SiH3] >> O[Si]([SiH3])([SiH3])[SiH3] + [H][H]", "free_energy_at_25_C_kJ_per_mol": {"ωB97M-V": -34.3, "PBE0-D3(BJ)": -27.4, "r²SCAN-D4": -38.5, "LC-ωPBE-D3(BJ)": -30.3, "CCSD(T)": -31.4, "ωB97M-V in C-PCM": -41.6}, "energy_without_thermal_terms_by_ωB97M-V_kJ_per_mol": -20.8}, "other_saddles_or_held_points": {"about": "These are the structures' own B3LYP-D4 energies, with no thermal terms, above the reactants' complex. None is on the paths above.", "list": [{"between": ["the reactants' complex", "an adduct"], "is_a_saddle": true, "energy_kJ_per_mol": 118.5, "changing_bonds_ang": ["Si–O 1.94", "O–H 1.04", "O–H 1.22", "O–H 1.21", "O–H 1.52"]}, {"between": ["the products' complex", "an adduct"], "is_a_saddle": true, "energy_kJ_per_mol": 133.6, "changing_bonds_ang": ["Si–H 1.76", "H–H 1.13", "O–H 1.11"]}]}, "starts_in_the_search": 9954, "series": ["Si–H, with H or SiH₃ on the centre, in which what changes is the number of SiH₃ groups on the centre", "Si–H, with OH or SiH₃ on the centre, in which what changes is the number of SiH₃ groups on the centre", "Si–H, with F or SiH₃ on the centre, in which what changes is the number of SiH₃ groups on the centre", "Si–H, with SiH₃ or GeH₃ on the centre, in which what changes is the number of GeH₃ groups on the centre", "M–H with three M′H₃ groups, in which what changes is the elements M and M′", "Si–H, with SiH₃ or OSiH₃ on the centre, in which what changes is the number of OSiH₃ groups on the centre", "Si(SiH₃)₃–H with each etchant"], "structures_ang": {"the separate cluster": ["Si -0.854 -2.035 -0.219", "Si -0.554 0.232 0.304", "Si -0.176 1.452 -1.663", "Si 1.281 0.477 1.745", "H 0.366 -2.557 -0.890", "H -1.093 -2.835 1.012", "H -2.010 -2.222 -1.136", "H -1.780 0.748 0.977", "H 1.048 0.942 -2.337", "H 0.017 2.896 -1.365", "H -1.322 1.314 -2.602", "H 1.491 1.907 2.096", "H 1.077 -0.292 3.001", "H 2.510 -0.028 1.078"], "the reactants' complex": ["Si -2.465 -0.355 -1.894", "Si -1.804 -1.570 0.002", "Si -3.132 -3.498 0.168", "Si -2.104 -0.266 1.929", "H -0.383 -1.978 -0.129", "O 1.366 -1.671 -2.882", "O 3.294 1.013 0.372", "P 2.010 0.095 0.296", "O 2.354 -1.178 -0.385", "O 1.490 -0.152 1.752", "O 0.875 0.938 -0.387", "O 0.946 1.007 -2.963", "O 1.061 2.016 3.085", "O 2.866 3.393 1.488", "H -1.977 1.046 -1.844", "H -1.953 -0.994 -3.136", "H -3.950 -0.325 -1.965", "H -4.562 -3.115 0.308", "H -2.749 -4.313 1.352", "H -2.994 -4.348 -1.046", "H -1.483 -0.910 3.116", "H -1.530 1.095 1.769", "H -3.562 -0.122 2.190", "H 0.930 1.028 -1.404", "H 0.528 -2.153 -2.803", "H 3.156 1.923 0.768", "H 1.701 -1.584 -1.955", "H 1.287 0.685 2.303", "H 1.738 1.434 -3.323", "H 1.087 0.033 -3.094", "H 0.154 2.322 2.925", "H 1.639 2.641 2.591", "H 3.638 3.796 1.917", "H 2.527 4.069 0.879"], "saddle 1": ["Si -0.172 3.296 -2.486", "Si 0.085 1.497 -1.004", "Si 2.207 0.509 -1.085", "Si -1.971 0.735 -0.169", "H -0.297 0.517 -2.485", "O -0.591 -1.712 -2.541", "O 1.131 -1.026 1.355", "P 0.693 -0.327 2.603", "O 1.580 -0.963 3.791", "O -0.815 -0.672 2.967", "O 0.821 1.176 2.653", "O -1.725 -2.966 2.028", "O -0.072 -2.735 -0.218", "O 0.573 2.601 0.584", "H 0.881 3.246 -3.535", "H -0.076 4.611 -1.793", "H -1.499 3.218 -3.151", "H 2.161 -0.951 -1.320", "H 3.060 0.826 0.085", "H 2.857 1.119 -2.282", "H -2.321 1.392 1.115", "H -2.014 -0.734 0.007", "H -3.001 1.105 -1.178", "H -0.419 -0.505 -2.489", "H 0.062 -2.051 -3.179", "H -1.221 -3.042 1.185", "H 1.427 -0.555 4.660", "H -1.137 -1.574 2.655", "H -1.469 -3.743 2.550", "H -0.359 -2.123 -1.631", "H 0.416 -2.072 0.361", "H 0.528 -3.492 -0.308", "H 0.684 2.043 1.455", "H -0.009 3.349 0.802"], "the products' complex": ["Si 2.647 1.735 -0.439", "Si 0.379 1.917 -1.013", "Si -0.128 4.111 -1.698", "Si -0.161 0.450 -2.779", "H -2.191 -1.163 4.651", "O -0.497 1.544 0.380", "O -0.490 -2.978 2.145", "P -0.802 -1.775 1.335", "O -0.023 -0.528 1.905", "O -0.459 -1.878 -0.193", "O -2.342 -1.469 1.360", "O 2.026 -3.998 1.672", "O -3.056 0.723 0.042", "O 1.985 -2.562 -0.636", "H 2.978 0.344 -0.031", "H 3.467 2.092 -1.626", "H 2.993 2.652 0.680", "H 0.705 4.469 -2.877", "H -1.561 4.221 -2.083", "H 0.141 5.088 -0.609", "H -1.599 0.076 -2.699", "H 0.662 -0.785 -2.782", "H 0.065 1.160 -4.068", "H -2.646 -0.656 0.854", "H -1.467 1.379 0.258", "H -1.737 -0.556 4.712", "H -0.135 0.311 1.358", "H 0.517 -2.104 -0.408", "H 1.973 -4.957 1.543", "H 1.110 -3.717 1.912", "H -3.267 0.566 -0.894", "H -3.812 1.214 0.403", "H 2.591 -1.809 -0.548", "H 2.134 -3.117 0.173"]}, "run_times": ["search by a learned potential (OrbMol-v2) plus a model of solvation (34 atoms): 797 s on 32 vCPUs (Intel Xeon).", "convergence of saddles, with the descents to their ends, by B3LYP-D4 in C-PCM water, in PySCF, 3 runs (34 atoms): 728 to 1,750 s each on 16 vCPUs (AMD EPYC).", "relaxation of the lowest candidates by B3LYP-D4 in C-PCM water, in PySCF, 2 runs (34 atoms): 518 to 861 s each on 16 vCPUs (AMD EPYC, Intel Xeon).", "vibrations by B3LYP-D4 in C-PCM water, in PySCF, 3 runs (34 atoms): 1,281 to 1,699 s each on 32 vCPUs (AMD EPYC).", "def2-TZVPD single points in PySCF, in four functionals in SMD water, and in ωB97M-V also in C-PCM and a vacuum, 5 runs (34 atoms): 697 to 1,096 s each on 8 vCPUs (AMD EPYC, Intel Xeon).", "search by a learned potential (OrbMol-v2) plus a model of solvation, 3 runs (14 to 20 atoms): 21 to 636 s each on 16 vCPUs (AMD EPYC, Intel Xeon).", "relaxation of the lowest candidates by B3LYP-D4 in C-PCM water, in PySCF, 4 runs (2 to 15 atoms): 12 to 36 s each on 4 vCPUs (AMD EPYC).", "vibrations by B3LYP-D4 in C-PCM water, in PySCF, 3 runs (14 to 20 atoms): 98 to 343 s each on 16 vCPUs (AMD EPYC).", "relaxation of the lowest candidates by B3LYP-D4 in C-PCM water, in PySCF (20 atoms): 182 s on 8 vCPUs (AMD EPYC).", "search by a learned potential (OrbMol-v2) plus a model of solvation, 2 runs (2 to 3 atoms): 10 to 13 s each on 4 vCPUs (AMD EPYC).", "vibrations by B3LYP-D4 in C-PCM water, in PySCF, 2 runs (2 to 3 atoms): 4 to 7 s each on 4 vCPUs (AMD EPYC).", "def2-TZVPD single points in PySCF, in four functionals in SMD water, and in ωB97M-V also in C-PCM and a vacuum, 5 runs (2 to 20 atoms): 5 to 464 s each on 4 vCPUs (AMD EPYC, Intel Xeon)."]}